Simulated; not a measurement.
{"subject": "Diffusion of one Co adatom on Co(0001) with Cu in a quarter of its top layer", "series": ["Adatoms on Co(0001) with Cu in a quarter of its top layer, in which the adatom changes", "Co adatoms on Co(0001), with a solute in a quarter of its top layer, in which the solute changes"], "substrate": "The cell has Co₆₀Cu₄ and one adatom, in 10.06 × 10.06 Å at 60°, and is 22.0 Å high. It was cut from the hcp crystal (a = 2.516 Å in RPBE, and r²SCAN+rVV10's c/a of 1.626), with close-packed rows along x, and its lowest 32 atoms are held. The added element's arrangement is a chosen model, p(2×2), and wasn't compared with others, such as mixed, clustered or misfitted ones. In RPBE the slab's moments of over 0.3 μB are all parallel. The clean slab was relaxed in each semilocal method, also from one random shake, which found nothing lower by over 0.02 eV. No other reconstruction was tried, whatever the real face does.", "method": {"RPBE": "Plane-wave PAW in the DFT code, with a cutoff of 420 eV (the middle of a smooth one), 3 × 3 k-points centred on Γ, Gaussian smearing of 0.15 eV extrapolated to zero, and a dipole correction. Spin is collinear, with a free moment. Each site and saddle is converged to 0.03 eV/Å on DFT's own forces, and each saddle's DFT curvature along its path is negative or nearly zero, unless a doubt says otherwise. Forces had an SCF tolerance of 1e-6 eV an atom, which is looser than the default. Each energy had the default, and the program's search for lower electronic states. In a magnetic slab that search keeps the order of the slab's moments.", "r²SCAN+rVV10": "Converged in the same way at its own lattice constant (-2.1%), with a cutoff of 510 eV. RPBE's points didn't give its barriers, so it had a search of its own, from those paths.", "search": "The learned potential PET-OMat-S v1.0.0, corrected to this case's 15 RPBE points, proposed the structures. From 10 unlike places it found 2 sites and traced 1 path between sites, and 5 exchanges with one surface atom, of which DFT followed the lowest if it came within about 0.6 eV of the hops. Every energy here is DFT's, but which sites a saddle joins, and the stability of each point in other directions, rest on that corrected potential. An exchange that DFT didn't follow can still end far below the adatom's lowest site.", "left_out": "The energies have no zero-point or thermal part, and no spin–orbit coupling. The cell is neutral, and the surface has no defects but those named."}, "known_errors": ["No measurement on a strained, capped, alloyed or partly covered metal was compared. Against 87 measured barriers on flat faces, mostly of metals, r²SCAN+rVV10's median error is 26% (0.08 eV), more often too high than too low, which misses our mark of 20%. Between cases that share an adatom or a substrate and differ by over 0.1 eV, it has the right order in 169 of 186 pairs, with a mean error of 47% of the mean difference. The measurements have errors too, and those of different laboratories sometimes differ severalfold. On the 67 that all three have, the median errors are 25% in r²SCAN+rVV10, 26% in PBEsol and 19% in RPBE.", "Against 26 measured adsorption energies of metal atoms, nearly all on metals, r²SCAN+rVV10's median error is 26% (0.53 eV; always guessing the measured median gives 15%), and it binds too strongly in 21. That misses our mark of 10%.", "A harder search from other starts, begun on another potential, was made for 24 random cases of this sort. It changed none of 31 barriers by over 0.03 eV, and 2 more had a value in only one of the searches. Rearranged structures are only met by chance, and it met one over 0.1 eV below the usual search's lowest in 1 of those cases. In one its lowest site was 1.6 eV (20%) higher.", "In 15 random cases on flat metals, two more layers with a finer k-mesh and more vacuum changed barriers by a mean of 0.01 eV (2% of their mean size) and at most 0.03 eV, and adsorption energies by a mean of 0.04 eV (1% or less of their mean size) and at most 0.14 eV. In 1 case the larger cell gave no barrier. In one more the two cells' lowest sites were unlike structures, 2.8 eV apart.", "In 11 random cases on flat metals, a wider cell changed barriers by a mean of 0.01 eV (3% of their mean size) and at most 0.07 eV, and adsorption energies by a mean of 0.04 eV (1% of their mean size) and at most 0.11 eV. In one more the two cells' lowest sites were unlike structures, 1.1 eV apart."], "meanings": "An adsorption energy is from the clean slab and the free atom, and is negative where the atom binds. A barrier for hopping is the highest saddle on the lowest route that was found from the adatom's lowest site to a copy of it, less that site's energy. A structure counts as rearranged, and not as a site, if an atom of the slab has left its place, or if the adatom lies over 2 Å below where it would touch the slab from above (by covalent radii).", "energies_eV": {"barrier for hopping, in the easiest direction": {"RPBE": 0.558, "r²SCAN+rVV10": 0.471}, "adsorption energy": {"RPBE": -3.394, "r²SCAN+rVV10": -3.906}}, "rates_per_second": {"about": "At 25, 100, 250 and 400 °C, for crossing one copy of that saddle from the site that its barrier counts from, by transition-state theory with no tunnelling or recrossing. Every method takes RPBE's prefactors, which treat the adatom alone, on a held slab, as a quantum harmonic oscillator. The prefactors haven't been checked against measurements, and an error of 0.1 eV in a barrier changes a rate 49-fold at 25 °C and 5.6-fold at 400 °C.", "hopping, in the easiest direction": {"prefactor": "2.7e12, 2.7e12, 2.7e12, 2.7e12 (from vibrations of 3.2, 3.2 and 6.7 THz at the site, and 4.0 and 6.3 THz across the saddle)", "RPBE": "1.0e3, 7.8e4, 1.1e7, 1.8e8", "r²SCAN+rVV10": "2.9e4, 1.2e6, 7.8e7, 8.0e8"}}, "routes_in_RPBE": {"barrier for hopping, in the easiest direction": "Routes of this height span the whole plane. On the corrected potential one of them has 2 moves, of 2.9 and 2.9 Å, and advances by (2.5, -4.4) Å."}, "sites_and_saddles_in_RPBE": {"lowest site": {"place": "an hcp hollow (above an atom of the second layer)", "nearest_neighbours_A": "3 Co at 2.28", "height_over_the_clean_slab's_outermost_atom_A": 1.52, "most_displaced_atom_of_the_slab": "Co, by 0.06 Å", "adatom's_Bader_charge_e": 0.06, "adatom's_Hirshfeld_moment_muB_along_the_top_layer's": 2.16, "change_in_the_work_function_eV": -0.41, "atoms_around_the_adatom_A": "Co 0.00 0.00 0.00; Co 0.00 1.52 -1.70; Co -1.31 -0.76 -1.70; Co 1.31 -0.76 -1.70; Cu -2.50 1.45 -1.47; Cu 2.50 1.45 -1.47; Cu 0.00 -2.89 -1.47; Co 0.00 0.00 -3.69"}, "saddle of the hop": {"energy_over_the_lowest_site_eV": 0.558, "place": "0.3 Å from a bridge", "nearest_neighbours_A": "1 Co at 2.18, 1 Cu at 2.34", "height_over_the_clean_slab's_outermost_atom_A": 1.65, "most_displaced_atom_of_the_slab": "Co, by 0.11 Å", "adatom's_Bader_charge_e": 0.11, "adatom's_Hirshfeld_moment_muB_along_the_top_layer's": 2.19, "change_in_the_work_function_eV": -0.49, "adatom's_rough_share_of_the_motion_along_the_path": 0.93, "atoms_around_the_adatom_A": "Co 0.00 0.00 0.00; Co 0.54 -0.91 -1.90; Cu -0.81 1.40 -1.70; Co 1.71 1.31 -1.75; Co -1.98 -0.83 -1.76; Co -0.76 -3.03 -1.84; Co 3.02 -0.86 -1.83; Cu 1.76 -3.04 -1.65; Co -0.77 -0.12 -3.82; Co 0.50 3.53 -1.84; Co -3.30 1.35 -1.84"}, "other site 1": {"energy_over_the_lowest_site_eV": 0.064, "place": "an fcc hollow (above no atom of the second layer)", "nearest_neighbours_A": "3 Co at 2.29", "height_over_the_clean_slab's_outermost_atom_A": 1.55, "most_displaced_atom_of_the_slab": "Co, by 0.06 Å", "adatom's_Bader_charge_e": 0.06, "adatom's_Hirshfeld_moment_muB_along_the_top_layer's": 2.18, "change_in_the_work_function_eV": -0.44, "atoms_around_the_adatom_A": "Co 0.00 0.00 0.00; Co 1.30 0.75 -1.73; Co 0.00 -1.50 -1.73; Co -1.30 0.75 -1.73; Cu 2.51 -1.45 -1.50; Cu 0.00 2.89 -1.50; Cu -2.51 -1.45 -1.50; Co 1.27 -0.73 -3.70; Co 0.00 1.47 -3.70; Co -1.27 -0.73 -3.70"}}, "in_the_other_searches": {"r²SCAN+rVV10": {"lowest site": {"place": "an fcc hollow (above no atom of the second layer)", "nearest_neighbours_A": "3 Co at 2.27", "size_of_the_adatom's_moment_muB": 2.33}, "saddle of the easiest hop": {"place": "0.4 Å from a bridge", "nearest_neighbours_A": "1 Co at 2.19, 1 Cu at 2.33", "size_of_the_adatom's_moment_muB": 2.31}}}, "clean_surface": {"work_function_eV": {"RPBE": 4.69, "r²SCAN+rVV10": 4.99}, "top_layer's_d_band_centre_from_the_Fermi_level_eV": {"RPBE": {"Co": -1.37, "Cu": -2.53}}, "largest_Hirshfeld_moment_of_an_atom_muB": {"RPBE": 1.8, "r²SCAN+rVV10": 1.89}}, "free_atom": {"moment_muB": {"RPBE": 3.0, "r²SCAN+rVV10": 3.0}}, "run_times": ["r²SCAN+rVV10 relaxation of a bulk metal in the DFT code (2 atoms): 14 s on 8 vCPUs (AMD EPYC).", "r²SCAN+rVV10 relaxation of a clean slab (64 atoms): 340 s on 16 vCPUs (AMD EPYC).", "RPBE relaxation of a bulk metal in the DFT code (2 atoms): 13 s on 8 vCPUs (AMD EPYC).", "RPBE relaxation of a clean slab, 2 runs (64 atoms): 66 to 276 s each on 16 vCPUs (AMD EPYC, Intel Xeon).", "search for sites and paths on the learned potential PET-OMat-S v1.0.0 (65 atoms): 152 s on 8 vCPUs (AMD EPYC).", "RPBE single points that steer the search in the DFT code, 4 runs (65 atoms): 84 to 204 s each on 16 vCPUs (AMD EPYC, Intel Xeon, Intel Xeon Platinum 8488C).", "search for sites and paths on the learned potential PET-OMat-S v1.0.0, corrected to the DFT points so far, 4 runs (65 atoms): 117 to 218 s each on 8 vCPUs (AMD EPYC).", "RPBE points that settle a minimum, and its search for lower states, in the DFT code, 2 runs (65 atoms): 318 to 363 s each on 16 vCPUs (Intel Xeon).", "RPBE points that settle a saddle, and its search for lower states, in the DFT code (65 atoms): 1,039 s on 16 vCPUs (Intel Xeon).", "RPBE single point of a clean slab, with the search for lower states, in the DFT code (64 atoms): 149 s on 16 vCPUs (AMD EPYC).", "RPBE states of a free atom in the DFT code (1 atoms): 30 s on 8 vCPUs (AMD EPYC).", "RPBE single points for the adatom's vibrations in the DFT code, 2 runs (65 atoms): 777 to 853 s each on 16 vCPUs (Intel Xeon).", "r²SCAN+rVV10 single point of a clean slab, with the search for lower states, in the DFT code (64 atoms): 816 s on 16 vCPUs (Intel Xeon).", "r²SCAN+rVV10 states of a free atom in the DFT code (1 atoms): 152 s on 8 vCPUs (AMD EPYC).", "r²SCAN+rVV10 points that settle a minimum, and its search for lower states, in the DFT code, 2 runs (65 atoms): 387 to 652 s each on 16 vCPUs (AMD EPYC, Intel Xeon).", "r²SCAN+rVV10 points that settle a saddle, and its search for lower states, in the DFT code (65 atoms): 4,328 s on 16 vCPUs (Intel Xeon).", "r²SCAN+rVV10 single points that steer the search in the DFT code, 2 runs (65 atoms): 299 to 961 s each on 16 vCPUs (AMD EPYC, Intel Xeon)."]}